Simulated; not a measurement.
{"formula": "Al2Si2O7", "space_group": "C2/c", "property": "relaxed structure and formation energy", "method": {"name": "r²SCAN", "program": "dft", "known_error": "On oxides and halides in our tests, it missed measured formation enthalpies by 0.07 eV per atom and volumes by 1% on average. Its competing phases and elements may have used one too. Put on one zero, their energies agreed within 0.13 meV per atom in nine of ten, but about one magnetic run in fifty ended in another state."}, "notes": ["A learned potential took the relaxation's first steps, and DFT finished it. No distortion of lower symmetry was looked for, except any that an order of spins or orbitals brings, so the crystal may be unstable against one.", "The hull is built from a list of measured and predicted phases of these elements, in the same method. Most of those were relaxed by a learned potential and then loosely by DFT, which in a few left the potential's cell as it was.", "A label such as O1 counts that element's sites, in the structure's order.", "The formation energy is relative to fcc Al, diamond Si and O₂ molecules.", "The relaxed crystal is itself among the listed phases, one from the Materials Project.", "The gap in r²SCAN is typically 20 to 30% too narrow, by our tests."], "values": {"formation_energy_eV_per_atom": -3.148, "energy_above_hull_meV_per_atom": 8, "cohesive_energy_eV_per_atom": 6.46, "band_gap_eV": 6.07, "gap_is_direct": true, "least_direct_gap_eV": 6.07, "density_g_per_cm3": 3.19, "volume_Å3_per_atom": 10.52, "magnetic_order": "none", "dimensions_of_bonding": 3, "is_polar": false, "nearest_neighbours_Å": {"Si–O": 1.59, "Al–O": 1.74}, "neighbours": {"Al": "5 O (1 at 1.74, 2 at 1.83 and 2 at 1.91 Å) [AlO₅ trigonal bipyramid]", "Si": "4 O (1 at 1.59, 1 at 1.62 and 2 at 1.65 Å) [SiO₄ tetrahedron]", "O1": "2 Si at 1.62 Å (144° apart)", "O2": "1 Si at 1.65 Å and 2 Al at 1.83 and 1.91 Å", "O3": "1 Si at 1.59 Å and 1 Al at 1.74 Å (Si–O–Al 143°)", "O4": "1 Si at 1.65 Å and 2 Al at 1.83 and 1.91 Å"}, "shortest_distances_of_other_pairs_Å": {"Al–Al": 2.84, "Si–Si": 3.09, "Al–Si": 3.13}, "lowest_mixture_of_other_formulas": [{"formula": "Al2SiO5", "space_group": "P-1", "share_of_atoms": 0.727, "formation_energy_eV_per_atom": -3.207, "structure_is_from": "the Materials Project"}, {"formula": "SiO2", "space_group": "P3_221", "share_of_atoms": 0.273, "formation_energy_eV_per_atom": -3.021, "structure_is_from": "the Materials Project"}], "energy_above_that_mixture_meV_per_atom": 8}, "measured": ["Measured on Al2Si2O7 (metakaolinite): density 2.6 g/cm³ (298 K).", "Measured on Al2Si2O7 (metakaolinite): formation enthalpy -792.7 kcal/mol, or -3.125 eV/atom (298 K).", "Measured on Al2Si2O7 (metakaolinite): formation enthalpy -3.1481 eV/atom (298 K).", "Measured on Al2Si2O7 (metakaolinite): formation enthalpy -3341 kJ/mol (298 K)."], "structure": {"cell": {"a": 6.91, "b": 7.656, "c": 9.4, "beta": 111.5}, "sites": [["Al", "8f", 0.1753, 0.0743, 0.4782], ["Si", "8f", 0.2386, 0.2533, 0.7953], ["O", "4e", 0, 0.6817, 0.25], ["O", "8f", 0.1078, 0.0901, 0.1055], ["O", "8f", 0.2144, 0.4209, 0.106], ["O", "8f", 0.2192, 0.2685, 0.366]], "relaxed_in": "r²SCAN", "before_relaxation": {"source": "a calculated one from the Materials Project", "space_group": "C2/c", "cell": {"a": 6.899, "b": 7.652, "c": 9.395, "beta": 111.47}, "sites": [["Al", "8f", 0.1757, 0.0743, 0.4786], ["Si", "8f", 0.2393, 0.253, 0.7954], ["O", "4e", 0, 0.6828, 0.25], ["O", "8f", 0.1076, 0.0899, 0.1053], ["O", "8f", 0.2134, 0.4214, 0.1057], ["O", "8f", 0.2185, 0.2686, 0.3661]]}}, "notes_on_the_results": {"notes": ["Through its 5 O, Al shares edges with 2 Al, and corners with 5 Si. Through its 4 O, Si shares corners with 5 Al and 1 Si (Si–O–Si 144°).", "Learned potentials relaxed some other structures of this formula and put them higher, and DFT didn't calculate them. The nearest is in space group C2/m, and is estimated to lie about 70 meV per atom higher.", "No moments survive from a start with parallel spins.", "The band gap is direct, at Γ."]}, "run_times": {"relaxation_and_ground_state": ["The learned potential PET-MAD, first guess at the structure, which DFT may not use (22 atoms): 16 s on 4 vCPUs (AMD EPYC).", "r²SCAN single point, 2 runs (22 atoms): 22 s (180 k-points) and 23 s (45 k-points, spin-polarised) on 4 vCPUs (Intel Xeon).", "r²SCAN relaxation (22 atoms, 45 k-points, 5 steps): 5 s on 16 vCPUs (AMD EPYC).", "r²SCAN single point with band energies, 2 runs (22 atoms, 45 k-points): 10 s (bands at 6 k-points) and 22 s (bands at 104 k-points) on 4 vCPUs (Intel Xeon 6975P-C).", "Together these used 7.5 vCPU-minutes."]}}